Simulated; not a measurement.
{"capacitor": "A film of wurtzite GaN (0001), 8 cation planes thick, at the polar bulk's lattice, between VO₂-ended SrVO₃(001) electrodes", "model": "It's a periodic stack at 0 K, which starts as one domain with abrupt, coherent interfaces, though the search may move their outermost anions. One slab of the electrode joins the film's top to the next image's bottom, which shorts the capacitor. The cell's area is 43.8 Å², each plane has 5 of the film's cations, and the electrodes are strained onto it. Unless a change is named, the film starts stoichiometric, in whole bilayers. Polarisation is counted from the flat, layered form's, so it points to the metal-polar face.", "method": "Plane-wave PAW DFT in VASP 6.6.1 at 520 eV, with 4 irreducible k-points, Gaussian smearing of 0.15 eV and no spin. For each face the learned potential PET-MAD proposed structures, from a basin-hopping search of the registry and the outermost atoms' places, at one orientation of the electrode. Where it found several low ones, they were ranked by three DFT steps each, in a film of 6 cation planes whose middle was held as in the bulk. The whole stack's atoms and its third cell vector were then relaxed in r²SCAN+rVV10, with PET-MAD proposing the steps. Every other method is a single point on that structure. A barrier is the distance from the Fermi level to the film's band edge, extrapolated to its outermost cations along the straight line of the electrostatic potential at its middle's atoms, whose slope is the field. In a polar (001) fluorite that line is fitted with a tail from each face, which falls to 31% a plane, so its field is the one that the middle would have without the faces' distortions. r²SCAN+rVV10's edges are those of a crystal that repeats the film's middle, on a Γ-centred mesh and without spin–orbit coupling. Each other method's edges are those, moved by its difference from r²SCAN+rVV10 in the bulk. r²SCAN+rVV10, PBEsol, LDA and RPBE, whose gaps are too small, are each self-consistent in the whole stack. The values with HSE06's edges keep r²SCAN+rVV10's potential and Fermi level in the stack. The polarisation is the Berry phase of the crystal that repeats the middle, and the displacement field adds the electrons' response to the film's field, by PBEsol's optical permittivity. A layer's offset is null where it lacks a fifth or more of the bulk's anions. A contact is a pair within 1.2 times the sum of its covalent radii, and isn't a bond where anions lie between two metals.", "known_errors": "These ideal interfaces miss our marks against measured ones, which are rough, oxidised and full of defects. Our 52 barriers with HSE06's edges are a mean of 0.6 eV (28%) off, counting three that we couldn't calculate as wholly wrong, and their changes between electrodes 0.47 eV (94%), with 71% of signs right. In GaN the Fermi level always came out too near the valence band, by up to 1.2 eV. In our own tests, HSE06 in the whole stack differed from its edges alone by a mean of 0.15 eV, and by up to 0.7 (25%). An electrode twice as thick moved two stacks' barriers by up to 0.07 eV (3%), and Quantum ESPRESSO matched VASP's PBEsol barriers to a mean of 0.01 eV (under 1%). The barriers' changes on switching also miss our mark. Eight are a mean of 0.7 eV (130%) from measured ones, which is worse than guessing no change. SrRuO₃'s screening length on BaTiO₃ is 2.1 and 3.4 times two measured ones. An electrode twice as thick moved two stacks' changes by 0.05 eV (14 and 10%). Faces of nearly the same energy can have very different barriers, and the search can miss a lower one. Between HfO₂, Hf₀.₅Zr₀.₅O₂ and ZrO₂ on one electrode, beyond the usual shift between those films, 30% of the barriers differed by over 0.25 eV (14% of their mean), and the worst by 2.5 eV, which can reverse the change on switching. So such a difference may come from the face that was found, and not from the film or electrode.", "numerical_checks": "The relaxation took 7 DFT points, and left a largest force of 0.056 eV/Å. A single point with spin ended with moments of up to 1.76 µB, on V, and an energy 1.284 eV a cell lower. A finer k-mesh moves PBEsol's barriers by up to 0.008 eV (0.4% of its gap), and the voltage across the film from -1.465 to -1.459 V (by 0%). Spin moves r²SCAN+rVV10's barriers by up to 0.249 eV (10.8% of its gap), and the voltage across the film from -1.582 to -1.993 V (by 26%).", "doubts": ["Some of these results are doubtful; see the notes after them."], "the_film's_bulk": {"lattice": "stress-free", "atoms_in_its_cell": 4, "that_cell's_r²SCAN+rVV10_edges_A": [3.181, 3.181, 5.181], "angles_deg": [90.0, 90.0, 120.0], "gaps_eV": {"r²SCAN+rVV10": 2.32, "PBEsol": 1.91, "LDA": 1.96, "RPBE": 2.01, "TASK": 3.0, "HSE06": 3.25}, "the_polar_phase's_r²SCAN+rVV10_polarisation_across_the_film_uC_per_cm2": 133.9, "its_PBEsol_optical_permittivity": 5.9}, "the_electrodes": {"crystal": "cubic perovskite SrVO₃", "face": "VO₂-ended SrVO₃(001)", "r²SCAN+rVV10_bulk_a_b_c_A": [3.82, 3.82, 3.82], "principal_strains_to_fit_the_film_percent": [2.0, -1.8], "atomic_planes": 7, "atoms_in_its_first_plane": {"O": 6, "V": 3}}, "on_switching": {"about": "The downward state is the upward one inverted. Each polarity has its own lowest interfaces, so these include any change in their bonding or registry, which a real electrode may not follow. The effective screening length is ε₀ times the barrier's change over the displacement field's, and is negative where that bonding outweighs the imperfect screening.", "either_electrode": {"electron_barrier_with_the_polarisation_pointing_away_less_towards_it_eV": {"r²SCAN+rVV10": 1.58, "PBEsol": 1.46, "LDA": 1.47, "RPBE": 1.49, "the_methods_agree_in_sign": "yes", "PBEsol_on_a_finer_k-mesh": 1.46, "r²SCAN+rVV10_with_spin": 1.99}, "r²SCAN+rVV10_effective_screening_length_A": 0.056}}, "polarised_upwards": {"outcome": "It stays polar, with 97% of the bulk's polarisation across its middle.", "between_the_outermost_cation_planes_A": 18.07, "barriers_at_the_bottom_and_top_eV": {"HSE06's edges on r²SCAN+rVV10's line-up": {"for_electrons": [1.84, 0.26], "for_holes": [1.43, 3.01]}, "r²SCAN+rVV10": {"for_electrons": [1.47, -0.11], "for_holes": [0.86, 2.44]}, "PBEsol": {"for_electrons": [1.21, -0.26], "for_holes": [0.72, 2.18]}, "LDA": {"for_electrons": [1.28, -0.19], "for_holes": [0.7, 2.17]}, "RPBE": {"for_electrons": [1.28, -0.21], "for_holes": [0.74, 2.24]}, "PBEsol_on_a_finer_k-mesh": {"for_electrons": [1.21, -0.25], "for_holes": [0.71, 2.17]}, "r²SCAN+rVV10_with_spin": {"for_electrons": [1.72, -0.27], "for_holes": [0.61, 2.61]}}, "upward_field_in_the_film_MV_per_cm": {"r²SCAN+rVV10": -8.8, "PBEsol": -8.1, "LDA": -8.2, "RPBE": -8.3}, "r²SCAN+rVV10_in_the_middle": {"upward_polarisation_of_its_structure_at_no_field_uC_per_cm2": 129.7, "upward_displacement_field_uC_per_cm2": 125.1, "strain_across_the_film_percent": -0.3}, "r²SCAN+rVV10_cation_planes_from_the_bottom": {"height_A": [0.0, 2.58, 5.16, 7.74, 10.33, 12.91, 15.49, 18.07], "cations'_offset_above_their_layer's_anions_A": [0.61, 0.61, 0.61, 0.61, 0.61, 0.61, 0.61, 0.61], "that_offset_in_the_bulk_A": [0.64, 0.64, 0.64, 0.64, 0.64, 0.64, 0.64, 0.64], "states_at_the_Fermi_level_per_eV_and_cation": [0.024, 0.0019, 0.00028, 8.6e-05, 0.00017, 0.00073, 0.0052, 0.034], "cations'_mean_Bader_charge_e": [1.61, 1.62, 1.62, 1.62, 1.62, 1.62, 1.62, 1.55]}, "r²SCAN+rVV10_interfaces": {"bottom": {"outermost_cations_to_the_electrode's_first_plane_A": 2.9, "that_plane's_buckling_A": 0.68, "outermost_non-metals'_heights_beyond_those_cations_A": {"N": [0.44, 0.44, 0.66, 0.66, 0.86]}, "contacts_from_the_film_to_the_electrode": [{"pair": "N–V", "per_nm2": 6.8, "shortest_and_mean_A": [1.87, 1.88]}, {"pair": "Ga–V", "per_nm2": 18.3, "shortest_and_mean_A": [2.97, 3.17]}], "Bader_charge_of_the_electrode's_nearer_half_e_per_nm2": 2.75, "outermost_non-metals'_mean_Bader_charges_e": {"N": -1.53}, "search": "PET-MAD relaxed 192 structures, and DFT tried 2. In J/m² over the chosen one they had 0.00, 0.03 in r²SCAN+rVV10, roughly, and 0.00, 0.08 on PET-MAD."}, "top": {"outermost_cations_to_the_electrode's_first_plane_A": 2.13, "that_plane's_buckling_A": 0.47, "outermost_non-metals'_heights_beyond_those_cations_A": {"N": [-0.68, -0.68, -0.61, -0.55, -0.54]}, "contacts_from_the_film_to_the_electrode": [{"pair": "Ga–O", "per_nm2": 9.1, "shortest_and_mean_A": [1.96, 1.96]}, {"pair": "Ga–V", "per_nm2": 20.5, "shortest_and_mean_A": [2.47, 3.0]}], "Bader_charge_of_the_electrode's_nearer_half_e_per_nm2": -3.1, "outermost_non-metals'_mean_Bader_charges_e": {"N": -1.6}, "search": "PET-MAD relaxed 192 structures, and DFT tried 4. In J/m² over the chosen one they had 0.00, 0.03, 0.33, 0.49 in r²SCAN+rVV10, roughly, and 0.00, 0.06, 0.26, 0.27 on PET-MAD."}}, "r²SCAN+rVV10_structure": {"formula": "N40Ga40O33V12Sr9", "cell_A": [[0.0, 5.51, 0.0], [-7.953, 2.755, 0.0], [-0.535, 1.685, 35.045]], "only_these_atoms_are_printed": "those from 0.7 Å inside the outermost cations' planes to 3.7 Å outside", "atoms_x_y_z_A": "O -1.89 5.00 -3.16; O -1.88 2.36 -3.16; O -4.48 2.36 -3.16; O -4.48 4.99 -3.16; O -7.49 3.65 -2.87; O -6.83 6.41 -2.87; V -3.18 3.67 -2.75; V -5.25 6.42 -2.49; V -1.12 0.92 -2.48; N -3.19 3.68 -0.86; N -1.54 0.92 -0.66; N -4.83 6.43 -0.66; N -6.34 3.70 -0.44; N -0.04 3.70 -0.44; Ga -3.19 5.52 -0.09; Ga -4.82 2.80 -0.01; Ga -1.56 2.80 -0.01; Ga -6.48 5.48 0.06; Ga -7.86 2.72 0.06; N -4.69 2.78 17.40; N -0.06 0.03 17.40; N -6.35 5.52 17.46; N -1.51 2.74 17.53; N -3.24 5.49 17.53; Ga -4.83 6.51 18.06; Ga -7.88 6.52 18.06; Ga -6.35 3.67 18.07; Ga -3.12 3.63 18.09; Ga -1.64 0.88 18.10; O -2.20 1.07 19.96; O -2.56 3.83 19.96; O -7.75 6.74 20.00; O -4.96 6.73 20.00; V -6.37 2.70 20.35; V -1.02 2.55 20.38; V -3.74 5.29 20.38; O -7.67 4.03 20.43; O -5.05 4.03 20.43"}}, "notes_on_the_results": {"doubts": ["In this stack, the bottom electrode's plane 1, counted from the film, rearranged, with atoms 0.7 Å (rms) from its crystal's sites.", "In this stack, spin moves r²SCAN+rVV10's barriers by up to 0.249 eV (10.8% of its gap), and the voltage across the film from -1.582 to -1.993 V (by 26%).", "In this stack, in r²SCAN+rVV10 a band edge at a face is within 0.3 eV of the Fermi level or past it, so carriers may spill into the film and screen it more than they would with the true gap."]}, "run_times": ["r²SCAN+rVV10 relaxation of the film's bulk crystal in VASP (4 atoms): 376 s on 32 vCPUs (AMD EPYC).", "r²SCAN+rVV10, PBEsol, LDA, RPBE, TASK band edges of the film's bulk crystal in VASP (4 atoms): 32 s on 32 vCPUs (AMD EPYC).", "HSE06 band edges of the film's bulk crystal in VASP (4 atoms): 191 s on 32 vCPUs (AMD EPYC).", "r²SCAN+rVV10 Berry phases and PBEsol optical permittivity of the film's bulk crystal in VASP (4 atoms): 230 s on 32 vCPUs (AMD EPYC).", "r²SCAN+rVV10 relaxation of an electrode's bulk crystal in VASP (5 atoms): 609 s on 16 vCPUs (AMD EPYC).", "search for an interface's structure with the learned potential PET-MAD, 2 runs (94 atoms): 488 to 489 s each on 32 vCPUs (AMD EPYC, Intel Xeon).", "first relaxation of a capacitor with the learned potential PET-MAD, 6 runs (114 to 134 atoms): 16 to 23 s each on 8 vCPUs (AMD EPYC).", "r²SCAN+rVV10 relaxation of a capacitor in VASP, with steps from PET-MAD, 6 runs (114 to 134 atoms): 3,026 to 6,888 s each on 32 vCPUs (AMD EPYC, Intel Xeon).", "r²SCAN+rVV10 single point of a capacitor in VASP, with Bader charges by critic2 (134 atoms): 1,365 s on 32 vCPUs (AMD EPYC).", "PBEsol, LDA, RPBE single points of a capacitor in VASP (134 atoms): 1,495 s on 32 vCPUs (Intel Xeon).", "PBEsol single point of a capacitor in VASP (134 atoms): 1,203 s on 32 vCPUs (AMD EPYC).", "r²SCAN+rVV10 single point of a capacitor with spin in VASP (134 atoms): 3,999 s on 32 vCPUs (AMD EPYC).", "single points of a capacitor in VASP, with no result: 1,991 s on 32 vCPUs (Intel Xeon).", "r²SCAN+rVV10 band edges and Berry phase of a crystal that repeats the film's middle in VASP (4 atoms): 35 s on 32 vCPUs (AMD EPYC)."]}